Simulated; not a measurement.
{"material": "amorphous Ga₀.₈Ta₀.₂O₁.₇ on InAs", "family": "amorphous insulators on silicon, germanium and other cubic channels", "design": {"channel": "InAs", "host": "Ga", "guest": "Ta", "share": 0.2, "nitrogen": 0}, "what": "one periodic stack of amorphous Ga₀.₈Ta₀.₂O₁.₇ and InAs(001), with two interfaces", "formula": "Ga51In48Ta13As40O121", "method": "A stack is periodic, with two abrupt interfaces on InAs(001), and has no native oxide, interlayer, hydrogen or fixed charge. Both of the channel's faces end in In. The insulator has just enough extra anions to take the electrons of the faces' cut bonds. The insulator was melted and quenched between the faces by the learned potential PET-MAD, with every mass set to 25 u, under restraints that keep the channel whole, its back bonds free of anions, the anions apart and the film unpolarised. Then r²SCAN relaxed it for up to about eight steps at one k-point, with the channel's inner planes held, and lined up the two sides by the potentials at their atoms. The insulator's edges are medians over 6 cells of the glass alone, which PET-MAD quenched and r²SCAN relaxed. They are from PBE0 with 1/ε∞ of exact exchange, in one snapshot of PET-MAD's zero-point and 300 K vibrations. The channel's edges are HSE06's at r²SCAN's lattice, with the valence edge raised as spin–orbit coupling raises r²SCAN's. The code is our DFT code, but for the channel's lattice and spin–orbit shift and the glass's ε∞, which are VASP's.", "check_against_measurements": {"summary": "This method failed its check, against internal photoemission from one group on 12 channels and photoemission from seven groups on silicon. Between channels, a change in the insulator's conduction edge over the channel's valence edge was 0.68 eV off (root mean square), where 0.5 was allowed and predicting no change gives 0.70. A change of insulator was 0.69 eV off for electrons, against 0.64, and 0.87 for holes, against 0.92. Without silica, both were about twice as far off as predicting no change. Against internal photoemission, the conduction edges of insulators other than silica lay 0.5 eV too low on silicon, on average, and 0.5 eV too high on germanium. Barriers for holes were 0.7 eV too high on average, and Al₂O₃'s and HfO₂'s on silicon 0.9 to 2.3 eV too high. Nine of the alloy channels weren't compared, SiGe among them. The channel's gap, which the barrier for electrons subtracts, is unchecked, as are the density, the permittivity and the bonds.", "properties": {}}, "caveats": ["The potential feels no long-range field, and it sets where the ions near the interface end up, and so the interface's dipole. Melting eight pairs again in r²SCAN moved their mean barriers by up to 0.7 eV, and the standard errors leave that out.", "A stack has a gap if r²SCAN gives it over 0.3 eV at its one k-point. The others are averaged in, and the mean is unsound if they are the majority.", "By our own rule, a cell is partly crystallised if its cations' strongest Bragg peak is over half a perfect crystal's. Glassy ones have 0.15 to 0.4 of it, and some lie between.", "The hybrid's gaps of these glasses can miss those of real films by about 2 eV either way. Silica's is 9.9 eV against a measured 8.9 (Afanas'ev and Stesmans, 2000)."], "this_stack": {"electron_barrier_ev": 2.101, "hole_barrier_ev": 3.137, "r2scan_gap_at_one_k_point_ev": 1.261}, "mean_of_all_stacks": {"electron_barrier_ev": 2.05, "hole_barrier_ev": 3.192, "percent_with_a_gap": 100.0}, "partly_crystallised": false, "strongest_bragg_peak_of_the_cations": 0.151, "mean_atom_of_the_channel_faces": {"bonds_to_insulator_anions": 2.375, "bonds_to_insulator_cations": 0.375, "bonds_along_the_face": 0.0, "share_with_under_four_bonds": 0.0}, "largest_force_left_ev_angstrom": 0.078, "quench_ps": 14.7, "structure_from_learned_potential": {"lattice_angstrom": [[12.219, 0.0, 0.0], [0.0, 12.219, 0.0], [0.0, 0.0, 34.004]], "sites_fractional": [["In", 0.9938, 0.9911, 0.4466], ["In", 0.2181, 0.2242, 0.4438], ["In", 0.9698, 0.4912, 0.4354], ["In", 0.2705, 0.7628, 0.4487], ["In", 0.4838, 0.9944, 0.4496], ["In", 0.7644, 0.251, 0.4474], ["In", 0.5497, 0.5496, 0.4489], ["In", 0.7675, 0.7949, 0.4663], ["As", 0.127, 0.3798, 0.4022], ["As", 0.3709, 0.1251, 0.4026], ["As", 0.1322, 0.8752, 0.4035], ["As", 0.3888, 0.6341, 0.4052], ["As", 0.6388, 0.3843, 0.4058], ["As", 0.876, 0.1206, 0.4014], ["As", 0.6346, 0.8845, 0.4099], ["As", 0.8574, 0.6481, 0.4061], ["In", 0.0014, 0.2506, 0.3582], ["In", 0.2498, 0.0, 0.3577], ["In", 0.0013, 0.7508, 0.3604], ["In", 0.2595, 0.5072, 0.3597], ["In", 0.5046, 0.2584, 0.3617], ["In", 0.7481, 0.0001, 0.3583], ["In", 0.5092, 0.7598, 0.3602], ["In", 0.756, 0.5061, 0.3587], ["As", 0.125, 0.125, 0.3144], ["As", 0.375, 0.375, 0.3144], ["As", 0.125, 0.625, 0.3144], ["As", 0.375, 0.875, 0.3144], ["As", 0.625, 0.125, 0.3144], ["As", 0.875, 0.375, 0.3144], ["As", 0.625, 0.625, 0.3144], ["As", 0.875, 0.875, 0.3144], ["In", 0.0, 0.0, 0.2695], ["In", 0.25, 0.25, 0.2695], ["In", 0.0, 0.5, 0.2695], ["In", 0.25, 0.75, 0.2695], ["In", 0.5, 0.0, 0.2695], ["In", 0.75, 0.25, 0.2695], ["In", 0.5, 0.5, 0.2695], ["In", 0.75, 0.75, 0.2695], ["As", 0.125, 0.375, 0.2246], ["As", 0.375, 0.125, 0.2246], ["As", 0.125, 0.875, 0.2246], ["As", 0.375, 0.625, 0.2246], ["As", 0.625, 0.375, 0.2246], ["As", 0.875, 0.125, 0.2246], ["As", 0.625, 0.875, 0.2246], ["As", 0.875, 0.625, 0.2246], ["In", 0.0, 0.25, 0.1797], ["In", 0.25, 0.0, 0.1797], ["In", 0.0, 0.75, 0.1797], ["In", 0.25, 0.5, 0.1797], ["In", 0.5, 0.25, 0.1797], ["In", 0.75, 0.0, 0.1797], ["In", 0.5, 0.75, 0.1797], ["In", 0.75, 0.5, 0.1797], ["As", 0.125, 0.125, 0.1347], ["As", 0.375, 0.375, 0.1347], ["As", 0.125, 0.625, 0.1347], ["As", 0.375, 0.875, 0.1347], ["As", 0.625, 0.125, 0.1347], ["As", 0.875, 0.375, 0.1347], ["As", 0.625, 0.625, 0.1347], ["As", 0.875, 0.875, 0.1347], ["In", 0.0057, 0.9942, 0.0901], ["In", 0.2453, 0.2542, 0.089], ["In", 0.9886, 0.5107, 0.088], ["In", 0.2492, 0.7497, 0.0896], ["In", 0.5038, 0.9977, 0.0892], ["In", 0.7494, 0.2504, 0.0911], ["In", 0.4898, 0.5096, 0.0928], ["In", 0.7556, 0.7474, 0.0892], ["As", 0.1273, 0.3928, 0.045], ["As", 0.3716, 0.1188, 0.0466], ["As", 0.13, 0.8721, 0.0439], ["As", 0.3775, 0.6322, 0.0437], ["As", 0.6169, 0.382, 0.0531], ["As", 0.8825, 0.1277, 0.0474], ["As", 0.6386, 0.8815, 0.0423], ["As", 0.8849, 0.6464, 0.0397], ["In", 0.0185, 0.2465, 0.0048], ["In", 0.2531, 0.9984, 0.9971], ["In", 0.048, 0.7928, 0.9759], ["In", 0.2618, 0.5056, 0.9945], ["In", 0.4795, 0.2691, 0.0107], ["In", 0.7889, 0.9888, 0.9997], ["In", 0.5226, 0.7449, 0.0009], ["In", 0.7238, 0.5316, 0.0125], ["O", 0.3167, 0.3086, 0.6853], ["Ga", 0.9284, 0.7363, 0.8762], ["O", 0.8266, 0.8539, 0.8767], ["O", 0.5476, 0.2062, 0.6501], ["O", 0.1091, 0.1144, 0.4682], ["O", 0.3442, 0.0077, 0.8928], ["O", 0.6852, 0.323, 0.6963], ["Ga", 0.8679, 0.467, 0.7525], ["O", 0.3553, 0.8954, 0.7141], ["Ta", 0.531, 0.8436, 0.819], ["Ga", 0.3869, 0.8499, 0.5308], ["O", 0.6627, 0.1122, 0.5699], ["Ga", 0.2332, 0.0772, 0.8695], ["Ga", 0.2052, 0.9866, 0.5626], ["O", 0.4754, 0.6164, 0.874], ["Ga", 0.3703, 0.1481, 0.519], ["Ga", 0.1715, 0.7439, 0.5894], ["O", 0.3823, 0.922, 0.967], ["Ta", 0.274, 0.6268, 0.678], ["Ga", 0.9008, 0.1287, 0.6226], ["O", 0.146, 0.9171, 0.6858], ["O", 0.1152, 0.3841, 0.6358], ["Ga", 0.4197, 0.3388, 0.5796], ["Ga", 0.6045, 0.4337, 0.7234], ["O", 0.8721, 0.6469, 0.8375], ["Ga", 0.4321, 0.3885, 0.9362], ["O", 0.2299, 0.6107, 0.5708], ["O", 0.3363, 0.515, 0.6466], ["O", 0.0639, 0.2263, 0.7914], ["O", 0.7935, 0.0823, 0.8616], ["O", 0.6152, 0.7257, 0.8002], ["Ga", 0.0495, 0.1194, 0.5181], ["O", 0.4211, 0.686, 0.524], ["O", 0.8268, 0.9132, 0.7114], ["O", 0.6044, 0.8892, 0.7145], ["O", 0.8904, 0.8664, 0.9695], ["Ga", 0.9865, 0.6924, 0.797], ["O", 0.9382, 0.8399, 0.4766], ["O", 0.4913, 0.1002, 0.7324], ["O", 0.3002, 0.4895, 0.7437], ["Ga", 0.6053, 0.009, 0.7526], ["O", 0.0956, 0.4415, 0.5588], ["O", 0.4305, 0.3959, 0.8276], ["O", 0.4273, 0.6788, 0.6909], ["Ga", 0.7908, 0.9567, 0.8339], ["Ga", 0.4151, 0.4036, 0.7709], ["O", 0.1441, 0.4174, 0.9443], ["Ga", 0.2362, 0.3552, 0.7277], ["O", 0.3884, 0.4575, 0.5485], ["O", 0.6079, 0.602, 0.9735], ["Ga", 0.3466, 0.4149, 0.4982], ["Ta", 0.7857, 0.047, 0.5322], ["O", 0.07, 0.8477, 0.6076], ["Ta", 0.9966, 0.8879, 0.6509], ["Ga", 0.2355, 0.6046, 0.7707], ["O", 0.723, 0.5085, 0.7488], ["O", 0.3318, 0.3225, 0.9026], ["Ta", 0.6846, 0.4427, 0.5666], ["Ga", 0.38, 0.5997, 0.5671], ["Ga", 0.639, 0.5879, 0.784], ["O", 0.7697, 0.7055, 0.6898], ["Ga", 0.4769, 0.8254, 0.6925], ["Ga", 0.149, 0.5314, 0.8425], ["Ga", 0.5066, 0.6106, 0.9298], ["O", 0.0286, 0.7895, 0.84], ["Ga", 0.2231, 0.2764, 0.9419], ["O", 0.1627, 0.3807, 0.8403], ["O", 0.0895, 0.3375, 0.7175], ["O", 0.6392, 0.9508, 0.6335], ["Ga", 0.0511, 0.9211, 0.8128], ["Ga", 0.4505, 0.2096, 0.6954], ["O", 0.5288, 0.8777, 0.8732], ["O", 0.9592, 0.1877, 0.9506], ["O", 0.2885, 0.5836, 0.8209], ["Ga", 0.1261, 0.8102, 0.723], ["O", 0.7759, 0.1482, 0.6533], ["O", 0.2663, 0.8374, 0.5637], ["Ga", 0.8619, 0.9308, 0.9217], ["O", 0.2337, 0.7064, 0.731], ["O", 0.9135, 0.0677, 0.5005], ["O", 0.8679, 0.049, 0.5784], ["O", 0.0885, 0.9545, 0.5291], ["Ta", 0.1276, 0.5712, 0.5256], ["Ga", 0.8578, 0.0171, 0.748], ["O", 0.5949, 0.7576, 0.6525], ["O", 0.1378, 0.6305, 0.9721], ["O", 0.4779, 0.9548, 0.7832], ["O", 0.2179, 0.5887, 0.8902], ["O", 0.1289, 0.9488, 0.9565], ["O", 0.2729, 0.3087, 0.5958], ["Ga", 0.0757, 0.0828, 0.9392], ["O", 0.2366, 0.0576, 0.7569], ["O", 0.7201, 0.1636, 0.4991], ["O", 0.4552, 0.2096, 0.558], ["O", 0.146, 0.149, 0.5599], ["O", 0.9463, 0.2573, 0.87], ["O", 0.8493, 0.8543, 0.6374], ["O", 0.9072, 0.9717, 0.7975], ["O", 0.6361, 0.5905, 0.5618], ["O", 0.1559, 0.7153, 0.4908], ["Ga", 0.7798, 0.2108, 0.7079], ["Ga", 0.3733, 0.013, 0.7481], ["O", 0.737, 0.3845, 0.6141], ["Ga", 0.049, 0.8129, 0.5132], ["Ta", 0.1021, 0.2956, 0.5807], ["O", 0.5194, 0.5161, 0.7637], ["O", 0.341, 0.0999, 0.6786], ["Ga", 0.9957, 0.2422, 0.7435], ["O", 0.9821, 0.2482, 0.6092], ["Ga", 0.5725, 0.6988, 0.5322], ["Ta", 0.7305, 0.8463, 0.675], ["O", 0.2298, 0.0066, 0.6151], ["O", 0.5591, 0.449, 0.9046], ["O", 0.9706, 0.0265, 0.9025], ["Ga", 0.8247, 0.5048, 0.8461], ["Ga", 0.3064, 0.3246, 0.8491], ["Ta", 0.867, 0.1595, 0.9008], ["O", 0.5556, 0.3186, 0.9581], ["O", 0.2933, 0.1801, 0.8359], ["Ga", 0.3452, 0.6819, 0.8568], ["O", 0.1659, 0.1666, 0.906], ["O", 0.336, 0.3347, 0.9789], ["Ta", 0.6964, 0.3809, 0.9299], ["O", 0.6702, 0.9423, 0.8029], ["O", 0.4968, 0.7588, 0.9408], ["O", 0.7837, 0.4623, 0.8951], ["O", 0.9099, 0.426, 0.8091], ["O", 0.3882, 0.8678, 0.4762], ["O", 0.2893, 0.2928, 0.7724], ["O", 0.3313, 0.0124, 0.5339], ["O", 0.7399, 0.2447, 0.9144], ["O", 0.7406, 0.9118, 0.5147], ["O", 0.9978, 0.6967, 0.9221], ["O", 0.8668, 0.3174, 0.74], ["O", 0.1415, 0.0248, 0.8309], ["O", 0.5324, 0.841, 0.5566], ["Ga", 0.2091, 0.165, 0.7909], ["Ga", 0.5908, 0.1965, 0.5296], ["Ga", 0.9032, 0.6565, 0.705], ["O", 0.4595, 0.6664, 0.6057], ["O", 0.0092, 0.2723, 0.5309], ["O", 0.0516, 0.7031, 0.5522], ["O", 0.0007, 0.5223, 0.4962], ["Ga", 0.5346, 0.8439, 0.6107], ["O", 0.0195, 0.5167, 0.8767], ["Ga", 0.5199, 0.6131, 0.6509], ["O", 0.4608, 0.4199, 0.4672], ["Ta", 0.2893, 0.9697, 0.6621], ["O", 0.8815, 0.3639, 0.4644], ["O", 0.5321, 0.4032, 0.6048], ["Ga", 0.5336, 0.4883, 0.8524], ["O", 0.5827, 0.4949, 0.6732], ["O", 0.5014, 0.1171, 0.4922], ["O", 0.7758, 0.4092, 0.9741], ["O", 0.1642, 0.1679, 0.9801], ["O", 0.1495, 0.5431, 0.6898], ["O", 0.2918, 0.2675, 0.4985], ["O", 0.9919, 0.0371, 0.6491], ["Ga", 0.266, 0.3829, 0.6426], ["O", 0.7761, 0.0411, 0.9415], ["O", 0.8236, 0.4487, 0.5448], ["Ta", 0.1015, 0.5578, 0.9226], ["O", 0.9204, 0.5049, 0.6969], ["O", 0.3939, 0.7789, 0.818], ["O", 0.6214, 0.3446, 0.5318], ["Ta", 0.408, 0.8814, 0.9137], ["O", 0.2252, 0.7268, 0.6427], ["O", 0.9032, 0.6278, 0.7583], ["O", 0.2315, 0.5097, 0.4926], ["O", 0.4914, 0.3273, 0.7317], ["Ga", 0.6204, 0.3541, 0.6467], ["Ga", 0.0443, 0.4407, 0.6786], ["Ga", 0.9294, 0.3923, 0.5147], ["O", 0.4191, 0.8899, 0.6432], ["O", 0.3083, 0.7818, 0.8954], ["Ga", 0.6455, 0.1025, 0.6257], ["O", 0.3896, 0.5298, 0.9494], ["O", 0.6381, 0.6796, 0.4833], ["O", 0.7271, 0.0994, 0.7441], ["O", 0.097, 0.5865, 0.7946], ["O", 0.9302, 0.1253, 0.721], ["Ga", 0.0169, 0.3274, 0.8304], ["O", 0.008, 0.7593, 0.6906], ["O", 0.0589, 0.8232, 0.7699], ["O", 0.6694, 0.508, 0.8296]]}, "structure_after_r2scan": {"lattice_angstrom": [[12.219, 0.0, 0.0], [0.0, 12.219, 0.0], [0.0, 0.0, 34.004]], "sites_fractional": [["In", 0.9902, 0.9831, 0.4465], ["In", 0.2144, 0.2169, 0.4437], ["In", 0.9656, 0.4836, 0.4356], ["In", 0.2682, 0.7538, 0.4483], ["In", 0.4802, 0.9862, 0.4494], ["In", 0.7607, 0.2435, 0.448], ["In", 0.5444, 0.5417, 0.4499], ["In", 0.7639, 0.7852, 0.4663], ["As", 0.125, 0.3754, 0.4027], ["As", 0.3695, 0.1205, 0.4028], ["As", 0.1312, 0.8698, 0.4038], ["As", 0.3884, 0.6283, 0.4045], ["As", 0.6363, 0.3795, 0.4065], ["As", 0.8742, 0.1154, 0.4017], ["As", 0.6331, 0.8791, 0.4102], ["As", 0.8555, 0.6424, 0.4062], ["In", 0.9986, 0.2477, 0.3586], ["In", 0.2472, 0.9971, 0.358], ["In", 0.9989, 0.7475, 0.3606], ["In", 0.2568, 0.5037, 0.36], ["In", 0.5024, 0.2557, 0.3621], ["In", 0.7453, 0.9972, 0.3585], ["In", 0.5072, 0.7576, 0.3604], ["In", 0.7526, 0.5023, 0.3589], ["As", 0.125, 0.125, 0.3144], ["As", 0.375, 0.375, 0.3144], ["As", 0.125, 0.625, 0.3144], ["As", 0.375, 0.875, 0.3144], ["As", 0.625, 0.125, 0.3144], ["As", 0.875, 0.375, 0.3144], ["As", 0.625, 0.625, 0.3144], ["As", 0.875, 0.875, 0.3144], ["In", 0.0, 0.0, 0.2695], ["In", 0.25, 0.25, 0.2695], ["In", 0.0, 0.5, 0.2695], ["In", 0.25, 0.75, 0.2695], ["In", 0.5, 0.0, 0.2695], ["In", 0.75, 0.25, 0.2695], ["In", 0.5, 0.5, 0.2695], ["In", 0.75, 0.75, 0.2695], ["As", 0.125, 0.375, 0.2246], ["As", 0.375, 0.125, 0.2246], ["As", 0.125, 0.875, 0.2246], ["As", 0.375, 0.625, 0.2246], ["As", 0.625, 0.375, 0.2246], ["As", 0.875, 0.125, 0.2246], ["As", 0.625, 0.875, 0.2246], ["As", 0.875, 0.625, 0.2246], ["In", 0.0, 0.25, 0.1797], ["In", 0.25, 0.0, 0.1797], ["In", 0.0, 0.75, 0.1797], ["In", 0.25, 0.5, 0.1797], ["In", 0.5, 0.25, 0.1797], ["In", 0.75, 0.0, 0.1797], ["In", 0.5, 0.75, 0.1797], ["In", 0.75, 0.5, 0.1797], ["As", 0.125, 0.125, 0.1347], ["As", 0.375, 0.375, 0.1347], ["As", 0.125, 0.625, 0.1347], ["As", 0.375, 0.875, 0.1347], ["As", 0.625, 0.125, 0.1347], ["As", 0.875, 0.375, 0.1347], ["As", 0.625, 0.625, 0.1347], ["As", 0.875, 0.875, 0.1347], ["In", 0.0042, 0.9946, 0.0897], ["In", 0.245, 0.2533, 0.0887], ["In", 0.9902, 0.5096, 0.0875], ["In", 0.2498, 0.7489, 0.0896], ["In", 0.5028, 0.9972, 0.0892], ["In", 0.7489, 0.2505, 0.0911], ["In", 0.4912, 0.5079, 0.0926], ["In", 0.7571, 0.7462, 0.0882], ["As", 0.1243, 0.3876, 0.0436], ["As", 0.3653, 0.1118, 0.0458], ["As", 0.1228, 0.8646, 0.0437], ["As", 0.3764, 0.6285, 0.0433], ["As", 0.6138, 0.3778, 0.0521], ["As", 0.8779, 0.1245, 0.0462], ["As", 0.6349, 0.8776, 0.0416], ["As", 0.8854, 0.6423, 0.0379], ["In", 0.0128, 0.2414, 0.0028], ["In", 0.2429, 0.991, 0.9965], ["In", 0.0392, 0.7821, 0.9757], ["In", 0.2607, 0.5003, 0.9947], ["In", 0.4738, 0.2626, 0.011], ["In", 0.7843, 0.9833, 0.9989], ["In", 0.5253, 0.7337, 0.0006], ["In", 0.724, 0.5238, 0.0113], ["O", 0.3087, 0.2967, 0.6845], ["Ga", 0.9193, 0.7231, 0.8761], ["O", 0.8183, 0.8417, 0.8763], ["O", 0.5417, 0.1947, 0.6497], ["O", 0.1056, 0.1063, 0.4675], ["O", 0.3384, 0.9908, 0.8872], ["O", 0.6784, 0.3114, 0.6961], ["Ga", 0.8595, 0.4555, 0.7523], ["O", 0.3478, 0.884, 0.7137], ["Ta", 0.5223, 0.8304, 0.8188], ["Ga", 0.3832, 0.8399, 0.5306], ["O", 0.6588, 0.1023, 0.57], ["Ga", 0.2246, 0.0642, 0.8679], ["Ga", 0.2013, 0.9756, 0.5619], ["O", 0.4684, 0.6047, 0.8736], ["Ga", 0.3668, 0.1378, 0.5192], ["Ga", 0.1655, 0.7328, 0.5886], ["O", 0.3717, 0.9207, 0.9644], ["Ta", 0.2674, 0.6149, 0.6776], ["Ga", 0.8957, 0.1168, 0.6227], ["O", 0.1394, 0.9034, 0.6852], ["O", 0.108, 0.3745, 0.6346], ["Ga", 0.4142, 0.3283, 0.5796], ["Ga", 0.5966, 0.4214, 0.7231], ["O", 0.8624, 0.6356, 0.8368], ["Ga", 0.4253, 0.3775, 0.9357], ["O", 0.2253, 0.5996, 0.5701], ["O", 0.33, 0.5036, 0.646], ["O", 0.0562, 0.217, 0.7906], ["O", 0.7847, 0.0705, 0.8607], ["O", 0.6056, 0.7132, 0.7991], ["Ga", 0.0462, 0.1094, 0.5175], ["O", 0.4178, 0.6742, 0.5236], ["O", 0.8193, 0.9019, 0.711], ["O", 0.5967, 0.8777, 0.7141], ["O", 0.8836, 0.8591, 0.9691], ["Ga", 0.9775, 0.68, 0.7969], ["O", 0.9351, 0.8292, 0.4753], ["O", 0.4839, 0.088, 0.732], ["O", 0.2919, 0.4778, 0.7432], ["Ga", 0.597, 0.9966, 0.7528], ["O", 0.0918, 0.4297, 0.5574], ["O", 0.4222, 0.3834, 0.827], ["O", 0.4206, 0.667, 0.6905], ["Ga", 0.7817, 0.9436, 0.834], ["Ga", 0.4065, 0.3909, 0.7706], ["O", 0.1314, 0.402, 0.9424], ["Ga", 0.2282, 0.3439, 0.7268], ["O", 0.3844, 0.4463, 0.5479], ["O", 0.6073, 0.5931, 0.9716], ["Ga", 0.3413, 0.404, 0.4978], ["Ta", 0.7822, 0.0363, 0.5321], ["O", 0.0621, 0.8346, 0.6071], ["Ta", 0.9896, 0.8751, 0.6506], ["Ga", 0.2274, 0.5924, 0.7705], ["O", 0.715, 0.4972, 0.7482], ["O", 0.3245, 0.312, 0.9021], ["Ta", 0.6805, 0.4307, 0.5664], ["Ga", 0.3754, 0.5882, 0.5667], ["Ga", 0.6309, 0.5748, 0.7839], ["O", 0.7621, 0.693, 0.6892], ["Ga", 0.4698, 0.8135, 0.6927], ["Ga", 0.1411, 0.5199, 0.8424], ["Ga", 0.5012, 0.6014, 0.9294], ["O", 0.0192, 0.7774, 0.8398], ["Ga", 0.2161, 0.266, 0.9413], ["O", 0.1549, 0.369, 0.8394], ["O", 0.0819, 0.3245, 0.716], ["O", 0.634, 0.94, 0.6333], ["Ga", 0.0412, 0.9085, 0.8126], ["Ga", 0.4435, 0.1978, 0.6951], ["O", 0.5232, 0.8631, 0.873], ["O", 0.9519, 0.1761, 0.949], ["O", 0.281, 0.5718, 0.8204], ["Ga", 0.1181, 0.798, 0.7229], ["O", 0.7702, 0.1369, 0.6533], ["O", 0.2603, 0.8254, 0.5623], ["Ga", 0.8537, 0.9206, 0.921], ["O", 0.2254, 0.6936, 0.7305], ["O", 0.91, 0.0576, 0.5003], ["O", 0.864, 0.0375, 0.5784], ["O", 0.0865, 0.9441, 0.5274], ["Ta", 0.1241, 0.5612, 0.5248], ["Ga", 0.8486, 0.0051, 0.7481], ["O", 0.5889, 0.7458, 0.6521], ["O", 0.134, 0.619, 0.9708], ["O", 0.4689, 0.941, 0.7828], ["O", 0.2113, 0.5747, 0.89], ["O", 0.1194, 0.938, 0.9556], ["O", 0.2671, 0.2981, 0.5952], ["Ga", 0.0675, 0.0716, 0.938], ["O", 0.2289, 0.0481, 0.7554], ["O", 0.7167, 0.1528, 0.4991], ["O", 0.4514, 0.1996, 0.5581], ["O", 0.1432, 0.1374, 0.5596], ["O", 0.9368, 0.2462, 0.8685], ["O", 0.8422, 0.8413, 0.6369], ["O", 0.8975, 0.958, 0.7972], ["O", 0.6329, 0.5786, 0.5616], ["O", 0.1512, 0.7042, 0.4892], ["Ga", 0.7722, 0.1988, 0.7079], ["Ga", 0.3654, 0.0016, 0.748], ["O", 0.732, 0.3692, 0.6136], ["Ga", 0.0457, 0.8027, 0.5118], ["Ta", 0.0976, 0.2841, 0.5803], ["O", 0.5113, 0.5031, 0.7632], ["O", 0.3356, 0.0884, 0.6777], ["Ga", 0.9881, 0.2309, 0.7429], ["O", 0.9781, 0.2347, 0.6087], ["Ga", 0.5686, 0.6882, 0.5329], ["Ta", 0.7239, 0.8344, 0.6747], ["O", 0.2245, 0.9922, 0.6147], ["O", 0.5516, 0.4358, 0.9039], ["O", 0.9622, 0.0149, 0.9011], ["Ga", 0.8171, 0.4931, 0.8462], ["Ga", 0.2983, 0.3127, 0.8489], ["Ta", 0.8582, 0.1487, 0.8998], ["O", 0.5493, 0.3076, 0.9579], ["O", 0.2845, 0.1691, 0.8349], ["Ga", 0.3368, 0.6686, 0.8572], ["O", 0.1609, 0.153, 0.9051], ["O", 0.3293, 0.3252, 0.9781], ["Ta", 0.6891, 0.37, 0.9302], ["O", 0.662, 0.9291, 0.8023], ["O", 0.4886, 0.7496, 0.9411], ["O", 0.7757, 0.4521, 0.895], ["O", 0.9009, 0.4148, 0.8083], ["O", 0.3862, 0.8581, 0.476], ["O", 0.2815, 0.2809, 0.7711], ["O", 0.3292, 0.0014, 0.5342], ["O", 0.7321, 0.235, 0.9133], ["O", 0.7371, 0.902, 0.5141], ["O", 0.9895, 0.684, 0.922], ["O", 0.8598, 0.3067, 0.7389], ["O", 0.1323, 0.0138, 0.829], ["O", 0.5276, 0.8302, 0.5567], ["Ga", 0.2002, 0.1537, 0.7902], ["Ga", 0.5871, 0.1861, 0.5297], ["Ga", 0.8953, 0.6439, 0.7045], ["O", 0.4544, 0.6543, 0.6053], ["O", 0.0059, 0.2608, 0.5304], ["O", 0.0476, 0.693, 0.5508], ["O", 0.9954, 0.5139, 0.4961], ["Ga", 0.5295, 0.834, 0.6108], ["O", 0.011, 0.5077, 0.8755], ["Ga", 0.5135, 0.6014, 0.6506], ["O", 0.4529, 0.4105, 0.4655], ["Ta", 0.283, 0.9578, 0.6621], ["O", 0.8799, 0.3546, 0.4643], ["O", 0.528, 0.3921, 0.6041], ["Ga", 0.5253, 0.4756, 0.8522], ["O", 0.5749, 0.4825, 0.6729], ["O", 0.4974, 0.109, 0.492], ["O", 0.7717, 0.3971, 0.9738], ["O", 0.156, 0.1588, 0.9791], ["O", 0.1426, 0.5307, 0.6885], ["O", 0.288, 0.2568, 0.4987], ["O", 0.9849, 0.0245, 0.6496], ["Ga", 0.2582, 0.3721, 0.6422], ["O", 0.7673, 0.0314, 0.9403], ["O", 0.8199, 0.436, 0.545], ["Ta", 0.094, 0.5444, 0.9225], ["O", 0.9129, 0.4934, 0.6959], ["O", 0.3852, 0.7662, 0.8181], ["O", 0.6178, 0.3347, 0.5307], ["Ta", 0.4001, 0.8705, 0.9129], ["O", 0.2196, 0.7141, 0.6418], ["O", 0.8966, 0.615, 0.7576], ["O", 0.2277, 0.5005, 0.4914], ["O", 0.4833, 0.3149, 0.7311], ["Ga", 0.6151, 0.3428, 0.6465], ["Ga", 0.0364, 0.4291, 0.6778], ["Ga", 0.9278, 0.3828, 0.5149], ["O", 0.4128, 0.8779, 0.643], ["O", 0.3006, 0.7689, 0.8957], ["Ga", 0.6403, 0.0921, 0.6256], ["O", 0.3852, 0.5197, 0.9491], ["O", 0.6335, 0.6719, 0.4836], ["O", 0.7182, 0.0871, 0.7435], ["O", 0.0891, 0.5754, 0.7943], ["O", 0.9211, 0.1135, 0.7212], ["Ga", 0.0089, 0.3174, 0.8299], ["O", 0.0002, 0.7469, 0.6901], ["O", 0.0498, 0.8114, 0.7694], ["O", 0.6613, 0.4953, 0.8293]]}, "definitions": "The barrier for holes is the channel's valence edge less the insulator's, and that for electrons is the insulator's conduction edge less the channel's. By our own rule, the glass's valence edge passes over one filled level for every 20 anions, which in oxides usually puts it 0.2 to 0.7 eV under the highest, and with nitrogen can put it further. Its conduction edge passes over up to as many empty levels that are spread over fewer than ten atoms.", "run_times": ["r²SCAN and HSE06 on the channel's crystal in our DFT code (8 atoms): 52 s on 16 vCPUs (AMD EPYC).", "melt, quench and vibrations of the glass with PET-MAD, 6 runs (119 atoms): 1,304 to 4,100 s each on 4 vCPUs (AMD EPYC, Intel Xeon).", "r²SCAN relaxation of the glass in our DFT code, 6 runs (119 atoms): 457 to 924 s each on 16 vCPUs (AMD EPYC, Intel Xeon).", "levels of the glass in our DFT code, once with HSE06 and twice with dielectric-dependent PBE0, 6 runs (119 atoms): 410 to 1,255 s each on 16 vCPUs (AMD EPYC, Intel Xeon).", "melt and quench of the insulator on the channel with PET-MAD, 10 runs (273 atoms): 651 to 1,798 s each on 16 vCPUs (AMD EPYC, Intel Xeon).", "r²SCAN relaxation of the stack in our DFT code, 10 runs (273 atoms): 315 to 764 s each on 16 vCPUs (AMD EPYC, Intel Xeon)."]}